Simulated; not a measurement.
{"formula": "(C4H4N2)(C4H4O4)", "space_group": "P-1", "property": "electric field gradients and quadrupole couplings", "method": {"name": "r²SCAN+rVV10", "program": "dft", "known_error": "In our tests on 74 crystals, 83 quadrupole couplings of various elements lay typically 10% from the measured ones, and within 25% four times in five, though small ones can be far off."}, "notes": ["The gradients are for atoms at rest. Vzz is the tensor's principal value of largest size. A coupling is the size of eQVzz/h, for the isotope's tabulated quadrupole moment Q (Stone, IAEA, INDC(NDS)-0833, 2021). A site's number counts its element's sites in the structure's order.", "Our tests had no ²H, and no ¹⁴N in a molecule. Where water or a CH₃, NH₃ or NH₄ group turns, a measured coupling is an average, and can be far smaller.", "The remaining notes are on the crystal's structure and ground state.", "In a crystal of molecules, the gap in r²SCAN+rVV10 was typically 35 to 45% narrower than by G₀W₀ in our tests."], "values": {"sites": {"C1": {"Vzz_1e21_V_per_m2": 3.44, "asymmetry": 0.51}, "C2": {"Vzz_1e21_V_per_m2": 3.26, "asymmetry": 0.72}, "C3": {"Vzz_1e21_V_per_m2": 3.32, "asymmetry": 0.75}, "C4": {"Vzz_1e21_V_per_m2": 3.55, "asymmetry": 0.79}, "H1": {"Vzz_1e21_V_per_m2": 2.76, "asymmetry": 0.03, "isotope": "2H", "quadrupole_coupling_size_MHz": 0.19, "highest_NQR_line_MHz": 0.144}, "H2": {"Vzz_1e21_V_per_m2": 2.74, "asymmetry": 0.07, "isotope": "2H", "quadrupole_coupling_size_MHz": 0.19, "highest_NQR_line_MHz": 0.145}, "H3": {"Vzz_1e21_V_per_m2": 2.68, "asymmetry": 0.08, "isotope": "2H", "quadrupole_coupling_size_MHz": 0.185, "highest_NQR_line_MHz": 0.142}, "H4": {"Vzz_1e21_V_per_m2": 1.86, "asymmetry": 0.18, "isotope": "2H", "quadrupole_coupling_size_MHz": 0.129, "highest_NQR_line_MHz": 0.102}, "O1": {"Vzz_1e21_V_per_m2": 11.8, "asymmetry": 0.11, "isotope": "17O", "quadrupole_coupling_size_MHz": 7.31, "highest_NQR_line_MHz": 2.19}, "O2": {"Vzz_1e21_V_per_m2": -14.5, "asymmetry": 0.14, "isotope": "17O", "quadrupole_coupling_size_MHz": 8.97, "highest_NQR_line_MHz": 2.68}, "N": {"Vzz_1e21_V_per_m2": -9.0, "asymmetry": 0.46, "Vzz_axis": "at 59° to its shortest bond (to C)", "isotope": "14N", "quadrupole_coupling_size_MHz": 4.45, "highest_NQR_line_MHz": 3.85}}}, "structure": {"cell": {"a": 5.031, "b": 6.093, "c": 6.654, "alpha": 85.35, "beta": 83.62, "gamma": 85.47}, "sites": [["C", "2i", 0.0281, 0.1051, 0.4803], ["C", "2i", 0.1066, 0.6954, 0.9892], ["C", "2i", 0.1328, 0.3422, 0.8922], ["C", "2i", 0.2805, 0.1636, 0.3587], ["H", "2i", 0.1087, 0.7614, 0.4636], ["H", "2i", 0.1984, 0.8515, 0.9805], ["H", "2i", 0.2445, 0.2147, 0.8069], ["H", "2i", 0.4961, 0.4074, 0.2703], ["O", "2i", 0.3233, 0.3745, 0.3622], ["O", "2i", 0.4301, 0.0316, 0.2637], ["N", "2i", 0.2374, 0.5377, 0.8814]], "relaxed_in": "r²SCAN+rVV10", "starting_structure": "a measured one from the Crystallography Open Database"}, "ground_state": {"method": "r²SCAN+rVV10", "program": "dft", "energy_above_hull_meV_per_atom": 248, "magnetic_order": "none"}, "notes_on_the_results": {"notes": ["By Löwdin's projections, N's p orbital along the axis of Vzz holds 1.55 electrons, and the two across it 1.15 each on average. These counts move charge from anions to cations, so they compare only between sites with like neighbours, and to about 0.03 electron. In our tests such counts followed large changes of a gradient, but not always those of about 10%.", "The remaining notes are on the crystal's structure and ground state.", "Its volume ends 6% smaller than in the measured structure from which it began. The calculation leaves out thermal and zero-point expansion."]}, "run_times": {"this_property": ["r²SCAN+rVV10 single point with electric field gradients (22 atoms, 192 k-points): 10 s on 16 vCPUs (AMD EPYC).", "r²SCAN+rVV10 single point (22 atoms, 192 k-points): 13 s on 16 vCPUs (AMD EPYC).", "Together these used 6.1 vCPU-minutes."]}}